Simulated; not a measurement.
{"property": "binding of a point defect to a dislocation", "host": "SiC", "host_structure": "4H", "dislocation": "basal 30° Shockley partial", "burgers_vector": "1/3⟨1-100⟩, 1.78 Å long", "line": "⟨11-20⟩", "glide_plane": "(0001)", "core": "Si core", "form": "glide set, with its core atoms paired along the line", "defect": "interstitial C", "series": ["Interstitials at the basal 30° Shockley partial (Si core) in 4H-SiC, by defect", "Interstitial C at the dislocations of 4H-SiC, by dislocation"], "definition": "The defect's energy in the perfect crystal less that at its best place found at the core, each over the same cell without it, so that a positive value means attraction. The defect is defined by the atoms added and removed, and may take any shape. The main value has the Fermi level at the middle of each method's own gap, and on each side the charge that HSE06 makes stable there, among those found. The cores' own bands keep their filling.", "cell": "A periodic cell of 896 atoms, 12.3 Å long along the line, has two straight dislocations of opposite sign, joined by a ribbon of single Shockley stacking fault. Each lies 17 Å from the nearest other, and the cell was strained to cancel its mean stress, except along the line. The two cores are chemically unlike. One dislocation takes the defect.", "method": "Plane-wave PAW DFT in our DFT code, at 0 K, with no vibrations or spin–orbit coupling. Every run has a cutoff of 330 eV (the middle of its fade, and below the program's default for many elements) and Gaussian smearing of 0.01 eV. r²SCAN relaxed the structures, at its own lattice. The values in HSE06 and a dielectric-dependent r²SCAN hybrid (15.1% exact exchange, which is 1/ε∞ in r²SCAN) are single points on those. Each supercell's energy follows our DFT code's search for lower electronic states, magnetic ones included. The reference is a perfect supercell of 896 atoms with the same length along the line. Forces are under 0.02 eV/Å, at the k-point (¼, ¼, ¼). Charged cells have Kumagai and Oba's correction, with r²SCAN's static permittivity (a mean of 10.0), and the two cells are aligned by the potential at the atoms farthest from the cores. A charge counts only where our own test finds its carriers bound to the defect, and not spread through the cell or along a core. A carrier that only a hybrid's own relaxation would trap is missed.", "search": "At the core the learned potential PET-MAD made 96 relaxations, from unlike hollows and other places and from random leaps. At each charge of the main search another learned potential relaxed 76 starts. In 280 more in all, the interstitial had changed places with a near atom. DFT relaxed 23 structures: the lowest of those, and at other charges its own lowest and some with a bond opened. The perfect crystal was searched likewise, with 18 in DFT.", "known_errors": "This kind of calculation missed its small check against measurements. In Si, r²SCAN binds neutral O 44% and neutral B 90% more strongly than measured, and neutral Au 53% more weakly, though measurements average over sites. A weaker check of sites, mostly against images of nitride alloys, passed with 9 of 10: in eight cases in GaN, AlN and diamond (four from one experiment) r²SCAN puts the solute on the observed side of the core, as its size alone would, and in GaN it picks the dislocation that gathers more Al, but not the one that gathers more Mg. Binding energies in other hosts, and the charge levels, are unchecked. In 15 repeats, a cell with 1.8 times the atoms changed r²SCAN's binding by 0.025 eV (3%) on average, and by up to 0.08 eV (20%) for a charged dopant in GaAs. In 5, a longer line changed it by 0.016 eV (1%) on average. In 29 random cases, two searches from different seeds, one twice as wide and neither with exchanges of atoms, gave main values within 0.05 eV in 25. For a vacancy and an interstitial in SiC they differed by 0.6 and 0.7 eV (19 and 66%). In 6 cases the energy at some charge differed by over 0.1 eV, so the other charges and the levels are less sure. On 67 bindings in 14 semiconductors, r²SCAN in VASP differed by 0.024 eV (2%) on average, and at most by 0.18 eV (43%), for Cu in InP. That leaves out five in which VASP ended in another spin state, and those in which it gave no value. In 58 tests of r²SCAN, PBEsol and RPBE on small cells, these settings gave forces within 0.5% of those at 600 eV with the default cores.", "charge": {"at_the_core": 1, "in_the_perfect_crystal": 0}, "binding_energy_eV": {"r²SCAN": 2.13, "HSE06": 2.29, "dielectric-dependent r²SCAN hybrid": 2.18}, "agreement": "All find attraction. They span 0.16 eV, or 7% of their mean size.", "by_charge": {"+2": {"r²SCAN at the core": "a central C with 1 C + 2 Si at 1.39–1.92 Å, 0.0 μB", "r²SCAN in the perfect crystal": "2 C at 0.57–0.70 Å from the defect's middle, 0.0 μB", "binding_eV": {"r²SCAN": 2.28, "HSE06": 2.35}}, "+1": {"r²SCAN at the core": "a central C with 1 C + 2 Si at 1.47–1.84 Å, 1.0 μB", "r²SCAN in the perfect crystal": "2 C + 2 Si at 0.45–2.03 Å from the defect's middle, 1.0 μB", "binding_eV": {"r²SCAN": 2.3, "HSE06": 2.34}}, "0": {"r²SCAN at the core": "a central C with 1 C + 4 Si at 1.55–2.00 Å, 0.0 μB", "r²SCAN in the perfect crystal": "2 C + 2 Si at 0.59–2.06 Å from the defect's middle, 2.0 μB", "binding_eV": {"r²SCAN": 2.17, "HSE06": 2.26}}, "−1": {"r²SCAN at the core": "a central C with 1 C + 2 Si at 1.46–2.05 Å, 1.0 μB", "r²SCAN in the perfect crystal": "a central C with 1 C + 3 Si at 1.43–2.05 Å, 1.0 μB", "binding_eV": {"r²SCAN": 2.61, "HSE06": 2.64}}, "−2": {"r²SCAN at the core": "a central C with 1 C + 2 Si at 1.46–1.90 Å, 0.0 μB, but not stable while the clean core is neutral, so the core itself may hold these carriers", "r²SCAN in the perfect crystal": "a central C with 1 C + 3 Si at 1.46–1.97 Å, 0.0 μB"}}, "charge_levels": {"about": "Transitions between the charges that count, in eV above the perfect crystal's valence edge, so with no shallow, hydrogen-like ones. HSE06 has only the charges that r²SCAN makes stable in or near its gap, at the core or in the crystal. The core's are given only within the window in which the clean core stays neutral, as judged by the clean array's bands and by opening a bond to trap two carriers.", "r²SCAN": {"crystal's_gap": 2.61, "in_the_perfect_crystal": {"+2/+1": 0.63, "+1/0": 1.13, "0/−1": 2.22, "−1/−2": 2.32}, "window": [0.44, 2.44], "at_the_core": {"+2/+1": 0.61, "+1/0": 1.26, "0/−1": 1.78}, "binding_eV_with_the_Fermi_level_at_the_window's_ends": [2.28, 2.49]}, "HSE06": {"crystal's_gap": 3.14, "in_the_perfect_crystal": {"+2/+1": 0.99, "+1/0": 1.52, "0/−1": 2.58, "−1/−2": 2.69}, "window": [0.72, 2.96], "at_the_core": {"+2/+1": 1.0, "+1/0": 1.6, "0/−1": 2.19}, "binding_eV_with_the_Fermi_level_at_the_window's_ends": [2.35, 2.37]}}, "by_place": {"about": "r²SCAN's binding at each unlike place that it relaxed, with the charge 0 there and in the perfect crystal.", "columns": ["x from the core's middle (Å)", "y", "the clean site's volume (% over the crystal's)", "nearest atoms", "binding (eV)"], "rows": [[1.1, -0.3, 5.0, "a central C with 1 C + 4 Si at 1.55–2.00 Å, with 0 μB, for 2 in the crystal", 2.17], [-0.3, -2.2, 3.7, "a central C with 1 C + 1 Si at 1.38–1.76 Å, with 0 μB, for 2 in the crystal", 2.12], [-0.4, -0.3, 5.1, "a central C with 1 C + 3 Si at 1.55–2.01 Å, with 0 μB, for 2 in the crystal", 2.01], [-0.4, -0.3, 4.8, "a central C with 1 C + 3 Si at 1.55–1.99 Å, with 0 μB, for 2 in the crystal", 1.82], [0.2, 0.1, 3.6, "2 C + 1 Si at 1.23–1.98 Å from the defect's middle, with 0 μB, for 2 in the crystal", 1.58]]}, "structures_in_r²SCAN": {"about": "Of the main states. Atoms are given in Å from the middle of the defect, with z along the line, and at the core y normal to (0001). The crystal's nearest neighbours are 1.89 Å apart. An interstitial's clean site is the six nearest atoms of the clean cell.", "clean_core": {"period_ang": 6.16, "in_6.16_ang_of_line": {"rings_of_3_4_5_or_7_atoms": {"5": 3}, "atoms_without_their_four_usual_neighbours": {"Si bonded to 3 C and 1 Si": 2}}, "shortest_and_longest_bonds_ang": {"Si–C": [1.83, 1.99], "Si–Si": [2.36, 2.36]}, "least_and_greatest_bond_angle_deg": [91, 124]}, "at_the_core": {"ang_from_the_core's_middle": 0.4, "side": "level with its middle", "clean_site's_Voronoi_volume_percent_over_the_crystal's": 5.1, "electron's_potential_energy_at_the_clean_site_over_the_far_atoms'_eV": 0.1, "nearest_atoms": "a central C with 1 C + 2 Si at 1.47–1.84 Å", "host_atoms_that_moved_over_0.3_bonds": 1, "moment_added_to_the_cell_muB": 1.0, "charge_correction_eV": 0.07, "atoms": ["C -0.02 -0.02 -0.09", "C -1.35 -0.42 -0.56", "Si 0.44 0.38 1.65", "Si 0.88 0.59 -1.46", "Si -2.16 0.26 0.92", "Si -0.93 -2.26 -0.38", "C 0.59 2.39 -1.10", "C -1.09 -0.35 2.46", "C 2.14 -0.36 1.72", "C 2.41 -0.37 -1.38", "C 0.51 2.22 1.99", "Si -2.06 0.27 -2.22", "C 0.08 -2.83 1.21", "C -2.12 2.15 0.68", "Si 3.11 0.27 0.22", "Si -1.23 2.81 -0.90", "Si 1.42 2.88 0.46", "Si 1.93 -2.24 1.46", "C 0.09 -2.76 -1.87", "Si 1.97 -2.21 -1.60"]}, "in_the_perfect_crystal": {"nearest_atoms": "2 C + 2 Si at 0.59–2.06 Å from the defect's middle", "host_atoms_that_moved_over_0.3_bonds": 1, "moment_added_to_the_cell_muB": 2.0, "relaxation_volume_from_the_cell's_pressure_ang3": 13.3, "atoms": ["C -0.50 0.31 0.00", "C 0.66 -0.41 0.00", "Si -0.98 0.72 -1.66", "Si -0.97 0.72 1.66", "Si 0.23 -2.14 0.00", "Si 2.14 0.57 0.00", "C 0.09 -0.01 -3.05", "C 0.09 -0.01 3.05", "C 1.88 2.45 0.00", "C -0.77 -2.57 1.53", "C -0.77 -2.57 -1.53", "C -2.68 -0.02 1.59", "C -2.68 -0.02 -1.59", "C -0.83 2.57 -1.58", "C -0.83 2.57 1.58", "C 2.89 -0.05 1.58", "C 2.89 -0.05 -1.58", "C 2.01 -2.69 0.00"]}}, "run_times": ["r²SCAN relaxation of the host alone in the dipole's cell, with a search for lower electronic states, in our DFT code (896 atoms): 552 s on 32 vCPUs (AMD EPYC).", "a search of a defect's sites and shapes, with the learned potential PET-MAD, 2 runs (896 atoms): 551 to 859 s each on 16 vCPUs (AMD EPYC).", "r²SCAN relaxation of the defect in the dipole's cell, with a search for lower electronic states, in our DFT code, 23 runs (897 atoms): 738 to 1,767 s each on 32 vCPUs (AMD EPYC).", "relaxations with a learned potential, and not DFT, 20 runs (897 atoms): 17 to 62 s each on one shared H100.", "HSE06 single point of the defect in the dipole's cell, with a search for lower electronic states, in our DFT code, 5 runs (897 atoms): 61 to 66 s each on one H100.", "HSE06 single point of the host alone in the dipole's cell, with a search for lower electronic states, in our DFT code (896 atoms): 57 s on one H200.", "r²SCAN relaxation of carriers that the clean core traps, in the dipole's cell, with a search for lower electronic states, in our DFT code, 2 runs (896 atoms): 548 to 551 s each on 32 vCPUs (AMD EPYC).", "HSE06 single point of carriers that the clean core traps, in the dipole's cell, with a search for lower electronic states, in our DFT code (896 atoms): 56 s on one H200.", "dielectric-dependent r²SCAN hybrid single point of the defect in the dipole's cell, with a search for lower electronic states, in our DFT code (897 atoms): 84 s on one H100.", "dielectric-dependent r²SCAN hybrid single point of the host alone in the dipole's cell, with a search for lower electronic states, in our DFT code (896 atoms): 78 s on one H200.", "r²SCAN relaxation of the host alone in the perfect supercell, with a search for lower electronic states, in our DFT code (896 atoms): 455 s on 32 vCPUs (AMD EPYC).", "r²SCAN relaxation of the defect in the perfect supercell, with a search for lower electronic states, in our DFT code, 18 runs (897 atoms): 857 to 7,395 s each on 32 vCPUs (AMD EPYC, Intel Xeon).", "HSE06 single point of the defect in the perfect supercell, with a search for lower electronic states, in our DFT code, 2 runs (897 atoms): 63 to 67 s each on one H100.", "HSE06 single point of the host alone in the perfect supercell, with a search for lower electronic states, in our DFT code (896 atoms): 61 s on one H200.", "HSE06 single point of the defect in the perfect supercell, with a search for lower electronic states, in our DFT code, 3 runs (897 atoms): 58 to 68 s each on one H200.", "dielectric-dependent r²SCAN hybrid single point of the defect in the perfect supercell, with a search for lower electronic states, in our DFT code (897 atoms): 77 s on one H200.", "dielectric-dependent r²SCAN hybrid single point of the host alone in the perfect supercell, with a search for lower electronic states, in our DFT code (896 atoms): 88 s on one H100."]}